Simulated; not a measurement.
{"material": "amorphous Ta₅₀Ti₅₀ oxide", "family": "optical oxide films and glasses", "design": {"base": "Ti", "second": "Ta", "second_percent": 50, "third": null, "third_percent": 0, "fourth": null, "fourth_percent": 0}, "nominal_atomic_percent": {"O": 69.23, "Ta": 15.38, "Ti": 15.38}, "method": "One cell of this glass, which learned potentials quenched from the melt and DFT then relaxed. One cell's values scatter about the glass's. Springs kept the hot anions from pairing. So fast a quench leaves more disorder than a real glass has, and the composition may really crystallise or unmix. VASP then calculated the cells in r²SCAN+rVV10 at one k-point, without spin. A cell counts as relaxed if no force is over 0.15 eV/Å. A learned potential proposes how the ions follow a strain or a field, and directions in which it slides are pinned. That can leave one cell's modulus a fifth too high. The moduli are Voigt's averages, an upper bound. Neighbours are counted within 1.32 times the cation's usual distance to its three nearest anions, and their means are over the cations. The mean bond length averages each kind of bond's median. The formation energy is from the elements' crystals and molecules, whose runs had their own cutoff and k-meshes, with no correction. The electrons' responses are plain r²SCAN's. The spectrum is of independent electrons on a finer mesh, with the empty bands raised by HSE06's shift. Tauc's line is fitted where α is 30,000 to 200,000 per cm, and no gap is given where it ends well below the cells' lowest transitions. The index is at 633 nm, from ε∞ in a finite field, with that spectrum's dispersion.", "check_against_measurements": {"summary": "Against measurements on dense films and bulk glasses of oxides and oxynitrides, this method's mean error, and its root-mean-square error in a change, were: density 1% low and 5% (45 cases); Young's modulus 18% low and 21% (29 cases); index 1% high and 3% (34 cases); dielectric constant κ 3% low and 37% (76 cases); Tauc gap 13% low and 23% (31 cases, and 1 with no value). Over amorphous materials of all sorts, they were 1% high and 2% for 50 bond lengths, and 1% high and 13% for 53 coordination numbers. No formation energy or thermal conductivity was compared.", "properties": {"density": {"bar": "met", "least_change_taken_as_resolved": "12%"}, "Young's modulus": {"bar": "missed, with an error in a change of 21% (23% among films), against a bar of 11% and 64% for predicting no change", "least_change_taken_as_resolved": "26%"}, "refractive index": {"bar": "missed, with an error in a change of 4.1% among films, against a bar of 3.5% and 19% for predicting no change", "least_change_taken_as_resolved": "7%"}, "dielectric constant κ": {"bar": "missed, with an error in a change of 37% (45% among films), against a bar of 15% and 90% for predicting no change", "least_change_taken_as_resolved": "57%"}, "Tauc gap": {"bar": "missed, with an error in a change of 23%, against a bar of 9% and 39% for predicting no change", "least_change_taken_as_resolved": "26%"}, "mean bond length": {"bar": "missed, with an error in a change of 2.7% among films, against a bar of 2% and 22% for predicting no change", "least_change_taken_as_resolved": "4%"}, "mean coordination number": {"bar": "missed, with an error in a change of 13% (15% among films), against a bar of 10% and 69% for predicting no change", "least_change_taken_as_resolved": "17%"}}}, "atoms_in_the_cell": {"O": 72, "Ta": 16, "Ti": 16}, "density_g_per_cm3": 5.884, "youngs_modulus_gpa": 96.459, "mean_coordination": 5.594, "mean_bond_length_angstrom": 1.943, "formation_energy_ev_per_atom": -3.136, "static_dielectric_constant": 23.202, "refractive_index": 2.211, "tauc_gap_ev": 4.294, "bulk_modulus_gpa": 81.266, "shear_modulus_gpa": 37.037, "electronic_dielectric_constant": 4.648, "hse06_gap_between_levels_at_gamma_ev": 4.05, "failures": [], "structure_from_the_learned_potential": {"cubic_cell_side_angstrom": 11.125, "positions_angstrom": {"O": [[9.954, 3.717, 4.262], [2.406, 4.177, 10.531], [9.956, 9.794, 9.413], [4.244, 4.475, 8.552], [1.958, 7.747, 4.547], [10.237, 1.802, 6.539], [9.726, 1.616, 2.247], [1.126, 8.656, 2.486], [7.948, 10.984, 1.537], [4.746, 5.915, 0.345], [3.343, 5.98, 2.774], [6.686, 3.005, 3.605], [4.419, 8.633, 10.722], [0.627, 0.488, 5.176], [7.489, 8.564, 11.035], [10.751, 6.577, 0.403], [5.951, 7.507, 2.032], [4.524, 4.212, 4.266], [1.411, 5.05, 4.237], [8.441, 0.906, 4.318], [10.351, 4.684, 7.041], [6.01, 5.467, 6.775], [0.991, 9.756, 8.279], [4.663, 7.042, 4.775], [7.188, 8.306, 5.508], [3.603, 10.199, 1.724], [5.529, 9.512, 3.82], [10.598, 7.412, 8.519], [0.426, 2.741, 0.08], [0.693, 1.168, 8.886], [5.017, 0.096, 10.731], [9.952, 4.335, 1.463], [7.009, 5.226, 10.566], [1.739, 3.229, 8.094], [10.443, 6.423, 3.124], [2.592, 0.694, 6.934], [1.612, 2.77, 5.476], [9.91, 7.675, 6.128], [10.293, 9.827, 4.18], [2.298, 6.883, 0.461], [0.93, 9.215, 6.097], [7.8, 3.534, 6.031], [5.852, 0.945, 8.037], [5.732, 0.928, 2.692], [5.791, 6.951, 9.328], [3.581, 1.525, 3.769], [1.256, 4.846, 1.558], [3.053, 6.927, 8.88], [3.829, 8.639, 6.921], [8.306, 8.071, 3.3], [1.984, 0.725, 11.072], [7.843, 0.076, 9.967], [2.875, 10.278, 4.6], [1.141, 0.195, 2.72], [2.599, 5.602, 6.535], [1.456, 9.409, 10.796], [0.955, 2.684, 2.828], [7.686, 2.81, 1.145], [6.914, 5.784, 4.191], [3.354, 10.017, 8.916], [5.135, 2.931, 6.298], [9.954, 8.785, 1.081], [8.017, 6.169, 1.279], [9.277, 10.115, 6.476], [0.71, 5.344, 9.277], [3.748, 2.024, 9.369], [4.093, 3.499, 1.637], [8.244, 6.001, 8.283], [6.051, 9.349, 8.475], [10.444, 0.092, 0.257], [9.613, 4.509, 10.107], [6.696, 3.516, 8.701]], "Ta": [[7.725, 1.495, 2.574], [0.223, 1.324, 1.467], [6.262, 7.609, 3.974], [0.894, 8.0, 0.778], [2.904, 6.239, 4.673], [6.24, 4.361, 5.266], [2.537, 5.215, 8.352], [6.365, 6.942, 0.265], [3.231, 5.194, 1.119], [5.149, 2.709, 8.107], [4.323, 10.76, 3.294], [8.708, 10.036, 0.056], [0.023, 4.647, 3.106], [2.008, 2.322, 9.906], [4.458, 8.308, 8.785], [2.488, 9.95, 7.021]], "Ti": [[10.55, 8.868, 7.529], [9.31, 7.268, 1.998], [8.92, 8.652, 5.104], [0.394, 10.69, 9.834], [1.113, 9.516, 4.139], [4.84, 2.826, 3.118], [1.109, 1.851, 6.905], [1.727, 1.572, 4.072], [0.237, 4.753, 11.052], [3.551, 10.261, 10.941], [6.192, 10.91, 9.319], [6.601, 5.41, 8.547], [8.389, 4.37, 0.44], [9.852, 0.259, 5.277], [10.016, 5.661, 8.526], [9.557, 3.461, 5.991]]}}, "structure_relaxed_by_dft": {"cubic_cell_side_angstrom": 11.075, "positions_angstrom": {"O": [[9.873, 3.649, 4.256], [2.407, 4.18, 10.475], [9.942, 9.727, 9.37], [4.274, 4.489, 8.551], [1.926, 7.705, 4.512], [10.166, 1.779, 6.552], [9.673, 1.61, 2.222], [1.122, 8.619, 2.439], [7.896, 10.939, 1.506], [4.718, 5.879, 0.328], [3.316, 5.962, 2.754], [6.64, 2.983, 3.608], [4.474, 8.553, 10.679], [0.614, 0.486, 5.192], [7.449, 8.548, 10.952], [10.657, 6.54, 0.391], [5.907, 7.514, 2.029], [4.468, 4.218, 4.225], [1.372, 5.025, 4.238], [8.39, 0.891, 4.315], [10.335, 4.638, 7.001], [5.968, 5.489, 6.736], [1.015, 9.762, 8.208], [4.64, 6.997, 4.765], [7.159, 8.231, 5.535], [3.615, 10.13, 1.723], [5.522, 9.484, 3.872], [10.614, 7.377, 8.514], [0.44, 2.747, 0.09], [0.686, 1.188, 8.865], [5.066, 0.078, 10.672], [9.879, 4.33, 1.455], [6.973, 5.238, 10.498], [1.786, 3.215, 8.068], [10.361, 6.394, 3.135], [2.589, 0.728, 6.937], [1.586, 2.784, 5.465], [9.883, 7.598, 6.11], [10.244, 9.776, 4.164], [2.233, 6.809, 0.41], [0.912, 9.155, 6.063], [7.727, 3.515, 6.039], [5.826, 0.934, 7.916], [5.701, 0.911, 2.672], [5.768, 6.921, 9.251], [3.562, 1.505, 3.784], [1.235, 4.807, 1.572], [3.034, 6.936, 8.84], [3.833, 8.59, 6.841], [8.249, 8.058, 3.295], [1.962, 0.724, 11.052], [7.858, 0.118, 9.863], [2.85, 10.23, 4.657], [1.148, 0.18, 2.736], [2.603, 5.574, 6.523], [1.502, 9.369, 10.72], [0.934, 2.666, 2.838], [7.62, 2.807, 1.122], [6.901, 5.748, 4.152], [3.392, 9.974, 8.857], [5.052, 2.95, 6.269], [9.903, 8.739, 1.054], [7.939, 6.147, 1.278], [9.234, 10.04, 6.486], [0.703, 5.304, 9.234], [3.77, 2.0, 9.386], [4.026, 3.452, 1.631], [8.209, 5.98, 8.211], [6.08, 9.302, 8.385], [10.4, 0.097, 0.248], [9.561, 4.491, 10.036], [6.682, 3.471, 8.662]], "Ta": [[7.695, 1.498, 2.55], [0.249, 1.315, 1.461], [6.239, 7.578, 3.964], [0.86, 7.976, 0.737], [2.885, 6.194, 4.656], [6.189, 4.355, 5.244], [2.541, 5.204, 8.344], [6.301, 6.955, 0.248], [3.205, 5.165, 1.104], [5.11, 2.69, 8.081], [4.316, 10.712, 3.302], [8.675, 10.012, 0.026], [11.06, 4.607, 3.106], [2.012, 2.317, 9.882], [4.47, 8.276, 8.679], [2.496, 9.92, 6.909]], "Ti": [[10.531, 8.823, 7.512], [9.238, 7.231, 1.993], [8.876, 8.585, 5.11], [0.427, 10.644, 9.787], [1.086, 9.46, 4.111], [4.8, 2.81, 3.109], [1.09, 1.857, 6.9], [1.711, 1.565, 4.092], [0.232, 4.763, 11.014], [3.615, 10.169, 10.886], [6.206, 10.873, 9.218], [6.558, 5.367, 8.497], [8.331, 4.363, 0.407], [9.781, 0.254, 5.289], [9.965, 5.64, 8.462], [9.483, 3.422, 5.99]]}}, "run_times": ["melt and quench on the learned potential PET-MAD-S 1.6 (with VASP's single points, to correct its pressure), 6 runs (104 atoms): 6,145 to 13,523 s each on 4 vCPUs (AMD EPYC, Intel Xeon).", "r²SCAN+rVV10 relaxation in VASP, 6 runs (104 atoms): 389 to 1,307 s each on 16 vCPUs (AMD EPYC, Intel Xeon).", "r²SCAN response to a field in VASP, 4 runs (104 atoms): 1,064 to 2,520 s each on 16 vCPUs (AMD EPYC).", "r²SCAN+rVV10 force constants in VASP, 4 runs (104 atoms): 626 to 996 s each on 16 vCPUs (AMD EPYC).", "r²SCAN+rVV10 elastic constants in VASP, 5 runs (104 atoms): 950 to 1,545 s each on 16 vCPUs (AMD EPYC).", "HSE06 levels in VASP, 4 runs (104 atoms): 251 to 397 s each on 16 vCPUs (AMD EPYC).", "r²SCAN optical spectrum in VASP, 4 runs (104 atoms): 522 to 839 s each on 16 vCPUs (AMD EPYC, Intel Xeon).", "r²SCAN+rVV10 elastic constants in VASP, with no result: 1,090 s on 16 vCPUs (AMD EPYC)."]}